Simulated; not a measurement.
{"formula": "Ba13Sn8Si6As22", "space_group": "I-42m", "property": "point defect", "of": {"defect": "C on As's site", "site": ["As", "8g", 0.1868, 0, 0.5]}, "method": {"name": "HSE06 supercell at one k-point, with the atoms held where r²SCAN+rVV10 left them after a search in PBEsol, and corrected for its size", "program": "VASP 6.6.1, with our DFT code for the band gap and the permittivities, and pydefect 0.10.1 for the correction", "known_error": "Only two deep acceptors' levels were checked, which were 0.06 and 0.13 eV deeper than measured; it binds localised holes less deeply than our study in r²SCAN, by up to 2 eV in the widest gaps."}, "notes": ["Charges from +1 to −1 were calculated, in a supercell of 49 atoms whose images lie 12.3 Å apart. There, at one mean-value k-point, away from Γ, VASP relaxed 13 defect structures with PBEsol, and then, with r²SCAN+rVV10, the best at each charge that the defect held. A relaxation stops, often at its first step in the second functional, once it is predicted to gain under 4 meV more in the first or 8 meV in the second, and that gain is counted. One that runs out of steps may have up to 50 meV left. The size correction (after Kumagai and Oba) uses a static permittivity taken as 20 to 23 by axis. In our DFT code's perturbation theory with r²SCAN a polar vibration is too near zero in frequency to fix the permittivity, and that vibration is taken as real and very soft. Of three sites it is on the one that is lowest at a charge of −1, by 0.02 and 1.74 eV in PBEsol. Its other charges were started only there, and on another site its levels may differ. Of the five sites that As has, only three were calculated.", "Only the nearest neighbours are listed, so longer bonds may be left out."], "caution": "The crystal's structure or ground state is in some doubt; see the notes after the results.", "values": {"host_band_gap_eV": 1.18, "stable_charges": [0, -1], "further_charges_may_be_stable": true, "transition_levels": [{"charges": "0/-1", "above_valence_band_eV": 0.14, "below_conduction_band_eV": 1.04}]}, "structure": {"cell": {"a": 14.488, "c": 13.624}, "sites": [["Ba", "2a", 0, 0, 0], ["Ba", "8i", 0.1675, 0.1675, 0.326], ["Ba", "16j", 0.1255, 0.367, 0.5844], ["Sn", "16j", 0.0497, 0.2279, 0.8334], ["Si", "4d", 0, 0.5, 0.25], ["Si", "8i", 0.0846, 0.0846, 0.5994], ["As", "4e", 0, 0, 0.2844], ["As", "8g", 0.1868, 0, 0.5], ["As", "8i", 0.1695, 0.1695, 0.9738], ["As", "8i", 0.1791, 0.1791, 0.6981], ["As", "16j", 0.0922, 0.3982, 0.3444]], "relaxed_in": "r²SCAN+rVV10", "starting_structure": "a measured one from the Crystallography Open Database"}, "ground_state": {"method": "r²SCAN+rVV10", "program": "our DFT code", "energy_above_hull_meV_per_atom": 0, "magnetic_order": "none"}, "notes_on_the_results": {"notes": ["VASP then ran HSE06 on two of the defect's structures and on the perfect cell, with the atoms held. Those are the states that were stable in r²SCAN or might become so, and the hybrid hasn't tested any other charge. The valence-band top is the perfect cell's highest level, moved by r²SCAN's step from its k-point to the true top, and the gap of 1.2 eV is HSE06's by our DFT code. These values leave out spin–orbit coupling, which narrows the ground state's gap by 0.02 eV.", "As the Fermi level rises through the gap, the defect's charge goes from 0 to −1. (0/−1) lies 0.14 eV above the valence-band top and 1.04 eV below the conduction-band bottom. No positive state was found to be stable in the gap (but no starting structure put a second hole into the first one's distortion).", "Counting from the valence-band top, the study from r²SCAN+rVV10's energies, in the same gap, has (0/−1) at 0.07 eV. That study's energy at a charge of 0 isn't plain r²SCAN's, whose self-interaction tends to spread a carrier. The trapped hole's energy is taken from its orbital, as calculated in the same structure without that carrier.", "At a charge of −1, it has 2 Si at 1.82 Å, where As had 2 Si at 2.35 Å. At a charge of 0, with one unpaired electron and 60% of the atoms' spin on one C, it has 2 Si at 1.88 Å, where As had 2 Si at 2.35 Å, and lies 0.3 Å off the site.", "The remaining notes are on the crystal's structure and ground state.", "At its size, the gap in r²SCAN+rVV10 is typically 20 to 40% too narrow, by our tests, and can be under half the real one."]}, "run_times": {"this_property": ["Our DFT code, r²SCAN single point (49 atoms, 2×2×2 k-mesh): 42 s on 4 vCPUs (AMD EPYC).", "Our DFT code, r²SCAN single point (49 atoms, 3×3×3 k-mesh): 23 s on 16 vCPUs (AMD EPYC).", "Our DFT code, r²SCAN single point with band energies, 4 runs (49 atoms): from 41 s (3×3×3 k-mesh, bands at 4 k-points) to 87 s (2×2×2 k-mesh, bands at 30 k-points) on 16 vCPUs, summing to 4.3 min.", "Our DFT code, HSE06 single point with band energies (49 atoms, 4 k-points, bands at 1 k-point): 15 min on 32 vCPUs (Intel Xeon).", "Our DFT code, r²SCAN DFPT Γ-point phonons, permittivity and Born charges with their ground state (49 atoms, 3×3×3 k-mesh, further k-points of its own for the field's response): 40 min on 16 vCPUs (Intel Xeon).", "Our DFT code, r²SCAN DFPT Γ-point phonons with their ground state (49 atoms, 4×4×4 k-mesh): 44 min on 16 vCPUs (Intel Xeon).", "pydefect, finite-size charge corrections, 16 runs: 2 s each on 4 vCPUs (AMD EPYC), summing to 32 s.", "Its runs, timed or not, include those on the perfect crystal, and the semilocal search for the defect's structures."]}}